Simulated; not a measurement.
{"formula": "Sn(BF4)I", "space_group": "C2/m", "property": "spin–orbit splittings at the band edges", "method": {"name": "r²SCAN with spin–orbit coupling", "program": "dft", "known_error": "In our tests on 11 semiconductors with no atom heavier than tellurium, r²SCAN's split-off energies were typically 5% under the measured ones (in Carrier and Wei, arXiv:cond-mat/0403409), while its gaps are usually too narrow, and its spin splittings have had only one test against measurement (Sakano et al., arXiv:1205.3005)."}, "notes": ["The bands, and so the gap, were made self-consistent with spin–orbit coupling, with no atom moved.", "The crystal has an inversion, which with time reversal keeps every level twofold, so no band's spins are split.", "Coordinates of k are in the reciprocal axes of the conventional cell.", "The remaining notes are on the crystal's structure and ground state.", "The gap of a halide in r²SCAN+rVV10 is typically 25 to 35% too narrow, by our tests.", "With spin–orbit coupling a gap in r²SCAN+rVV10 is usually too narrow, so it needn't be nearer the real one than the gap without."], "structure": {"cell": {"a": 11.253, "b": 7.019, "c": 7.728, "beta": 114.39}, "sites": [["Sn", "4i", 0.2059, 0, 0.1816], ["B", "4i", 0.3635, 0, 0.7588], ["I", "4i", 0.0368, 0, 0.766], ["F", "4i", 0.2716, 0, 0.5706], ["F", "4i", 0.488, 0, 0.7728], ["F", "8j", 0.1597, 0.338, 0.1467]], "relaxed_in": "r²SCAN+rVV10", "starting_structure": "a calculated one from the Alexandria database"}, "values": {"r²SCAN_gap_without_the_coupling_eV": 3.56, "r²SCAN_gap_with_the_coupling_eV": 3.38, "valence_top_at": "near k = (0, 0.67, 0)", "conduction_bottom_at": "near k = (0, 0.42, 0.5)", "valence_spin_splitting_meV": 0, "valence_spin_splitting_coefficient_α_eV_Å": 0, "conduction_spin_splitting_meV": 0, "conduction_spin_splitting_coefficient_α_eV_Å": 0}, "ground_state": {"method": "r²SCAN+rVV10", "program": "dft", "energy_above_hull_meV_per_atom": 31, "magnetic_order": "none"}, "notes_on_the_results": {"notes": ["Without the coupling, neither edge is a threefold level that lies clear of the other bands, so no split-off energy is given."]}, "run_times": {"this_property": ["r²SCAN single point, 2 runs (14 atoms): 13 s (36 k-points) and 29 s (144 k-points) on 4 vCPUs (Intel Xeon).", "r²SCAN single point with band energies (14 atoms, 36 k-points, bands at 81 k-points): 15 s on 16 vCPUs (Intel Xeon).", "r²SCAN single point with band energies, 2 runs (14 atoms, 36 k-points): 16 s (bands at 17 k-points) and 20 s (bands at 36 k-points) on 4 vCPUs (Intel Xeon).", "r²SCAN+SOC single point with band energies (14 atoms, 36 k-points, with a search for the band edges over many further k-points): 16 s on 16 vCPUs (Intel Xeon).", "Together these used 13 vCPU-minutes."]}}